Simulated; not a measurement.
{"formula": "Ba5Al5Pb", "space_group": "P-6m2", "property": "phonon-limited electrical resistivity", "method": {"name": "Harmonic phonons and their coupling to the electrons by linear response in r²SCAN, without spin–orbit coupling, and then the Boltzmann equation, whose result our own script scales to the converged plasma energy", "program": "dft", "known_error": "In our tests it gave 0.35 to 1.6 times the measured resistivities of 37 compounds, and typically 0.85 times."}, "notes": ["The mesh of phonons stands for a supercell 11 Å wide. The electrons' smearing of 0.4 eV, with which the phonons were calculated, can hide a weak charge-density wave. For the sums over the Fermi surface, the phonons and their coupling were interpolated onto a much denser mesh.", "The resistivity that is given without an axis is the inverse of the conductivity's mean over directions, the mean free path is a mean too, and the plasma energy a root mean square.", "Spin–orbit coupling is left out, which may matter with Pb.", "In our tests on 20 superconductors, λ in r²SCAN was typically 1.5 times the value inferred from experiment."], "caution": "Some of these results are doubtful; see the notes after them.", "structure": {"cell": {"a": 6.076, "c": 11.281}, "sites": [["Ba", "1a", 0, 0, 0], ["Ba", "2h", "1/3", "2/3", 0.3286], ["Ba", "2i", "2/3", "1/3", 0.2025], ["Al", "2g", 0, 0, 0.3258], ["Al", "3k", 0.8221, 0.1779, 0.5], ["Pb", "1c", "1/3", "2/3", 0]], "relaxed_in": "r²SCAN", "starting_structure": "a calculated one from the Materials Project"}, "values": {"resistivity_300K_microohm_cm": 82, "resistivity_by_axis_300K_microohm_cm": {"a": 73, "c": 110}, "resistivity_rise_300K_percent_per_K": 0.35, "resistivity_77K_microohm_cm": 16, "resistivity_of_8nm_wire_along_best_of_three_axes_300K_microohm_cm": 110, "current_weighted_mean_free_path_300K_nm": 7.3, "drude_lifetime_300K_fs": 12, "electronic_thermal_conductivity_by_wiedemann_franz_300K_W_per_m_K": 9.0, "plasma_energy_eV": 2.3, "plasma_energy_by_axis_eV": {"a": 2.4, "c": 2.0}, "root_mean_square_fermi_speed_1e6_m_per_s": 0.52, "states_of_both_spins_at_fermi_level_per_eV_per_atom": 0.24, "electron_phonon_coupling_lambda": 0.31, "transport_electron_phonon_coupling": 0.32, "phonon_energy_below_which_half_of_the_transport_coupling_lies_meV": 10, "phonon_energy_below_which_half_of_the_resistivity_at_77K_lies_meV": 8.8}, "ground_state": {"method": "r²SCAN", "program": "dft", "energy_above_hull_meV_per_atom": 0, "magnetic_order": "none"}, "notes_on_the_results": {"notes": ["The density of states is averaged over much less than 0.1 eV, and a mean over that range differs from it.", "In μΩ cm, the resistivity is 1207 times the transport coupling, λ_tr, over the square of the plasma energy in eV, times 0.97 for how fully 300 K excites the phonons, and times 1.13 for the rest: the current favours the states that scatter least, and the bands change within kT of the Fermi level. The rise with temperature and the value at 77 K are by Ziman's formula, which at 77 K lay 10 to 80% above the full Boltzmann equation in our tests.", "The wire is a square one along a, the best of three directions at right angles, whose walls scatter every electron diffusely. Wires in other directions may differ: in our two tests on cubic metals, they gave up to 7% more in NiAl, and about twice as much in ReO₃.", "The mean free path isn't scaled to the converged plasma energy, and its convergence with the mesh for the Fermi surface wasn't checked. With an eighth of the points on the mesh for the Fermi surface, the resistivity comes out 1% lower, and the wire's differs by 1%. The density of states on the mesh for the Fermi surface is 3% below the converged one, so λ is probably about as much too low. The figure that is given for the states at the Fermi level is the converged one, and not the mesh's. The phonons' own mesh wasn't refined. At q = (0, 0, 0.5) and q = (0.5, 0, 0.5) in the reciprocal axes of the cell that is given, where a distortion would double the primitive cell, the phonons are merely interpolated, so an instability there could be missed."]}, "run_times": {"this_property": ["r²SCAN single point, 2 runs (11 atoms): 14 s (32 k-points) and 28 s (320 k-points) on 4 vCPUs (Intel Xeon).", "r²SCAN relaxation (11 atoms, 144 k-points, 2 steps): 9 s on 16 vCPUs (Intel Xeon).", "r²SCAN DFPT electron–phonon coupling with its ground state, Boltzmann resistivity and Eliashberg equations (11 atoms, 108 k-points, 4-point q-mesh, 2,048-point fine k- and q-mesh): 33 min on 16 vCPUs (AMD EPYC).", "Together these used 8.8 vCPU-hours."]}}